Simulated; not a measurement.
{"formula": "YAgW2O8", "space_group": "C2/m", "property": "large polarons", "method": {"name": "r²SCAN, by Fröhlich's model and Feynman's solution of it, from the band masses, the Born charges and the vibrations at Γ", "program": "dft", "known_error": "In our tests on six simple semiconductors and halides, the electrons' coupling lay within 20% of the value that follows from measurements in five (listed by Devreese, arXiv:cond-mat/0004497) and was half of it in CuCl (whose measured phonon we took from memory), and holes, edges of d or f bands and compounds of Pb, Bi or Po weren't tested."}, "notes": ["Spin–orbit coupling is left out. Where an edge is made of the levels of W, other than s levels, it can change that carrier's mass severalfold, and the other values change with the mass.", "Masses are in electron masses, at the polar phonons' energy from each band edge, and α is the Fröhlich coupling. The model leaves out short-range forces, which can trap a carrier whatever its α.", "Here k is in the reciprocal vectors of the cell that is given.", "The remaining notes are on the crystal's structure and ground state.", "r²SCAN puts Cu's and Ag's filled d levels too high, so such a compound's gap is typically 0.8 to 1.5 eV too narrow, and can close."], "caution": "The crystal's structure or ground state is in some doubt; see the notes after the results.", "structure": {"cell": {"a": 9.884, "b": 10.733, "c": 7.217, "beta": 127.24}, "sites": [["Ag", "4i", 0.1841, 0, 0.5166], ["Y", "4g", 0, 0.1941, 0], ["W", "4h", 0, 0.3334, 0.5], ["W", "4i", 0.2933, 0, 0.0301], ["O", "4i", 0.0596, 0, 0.8672], ["O", "4i", 0.4782, 0, 0.662], ["O", "8j", 0.0485, 0.2337, 0.3524], ["O", "8j", 0.1713, 0.3705, 0.0891], ["O", "8j", 0.2254, 0.3754, 0.7538]], "relaxed_in": "r²SCAN", "starting_structure": "a calculated one from the Materials Cloud three-dimensional crystals database, as copied in the data set Massive Atomic Diversity"}, "values": {"electron_frohlich_coupling": null, "electron_polaron_binding_meV": null, "electron_polaron_mass_m_e": null, "hole_frohlich_coupling": 5.91, "hole_polaron_binding_meV": null, "hole_polaron_mass_m_e": null, "mean_longitudinal_polar_phonon_meV": 52}, "ground_state": {"method": "r²SCAN", "program": "dft", "energy_above_hull_meV_per_atom": 0, "magnetic_order": "none"}, "notes_on_the_results": {"notes": ["ε∞ is 4.46 and ε₀ is 15.5, and 1/ε∞ − 1/ε₀, as a mean over directions, is 0.159. The longitudinal polar modes that screen most lie between 20 and 116 meV. One mean stands for them only roughly.", "Electrons, at the zone-boundary point k = (0, 0, 0.5): the conductivity mass is 2.3, and α uses ⟨√m⟩² = 2.7. Summed over the polar modes, α is 4.56, and with a mean phonon of 53 meV the length √(ħ/2mω) is 5.1 Å. The polaron is bound by 257 meV, and its mass is 22. With the band's anisotropy, the coupling adds to the polaron's mass, to first order, as α = 7.19 would in a round band. By direction and band, the masses run from about 0.70 to 21 or more, so one mass stands for them only roughly. The polaron's mass is unsure, since at so strong a coupling it rises steeply with any error in α, and the carrier may trap itself. The conductivity mass and the polaron's mass are unsure, since they depend on how the band is interpolated and averaged between the calculated directions. None of these numbers for the electrons counts as a value, since in r²SCAN another valley at a point near k = (0, 0.4, 0), or a flat stretch of the band, lies within 0.05 eV of their edge, and the model leaves that out.", "Holes, at Γ: the conductivity mass is 3.1, and α uses ⟨√m⟩² = 4.2. Summed over the polar modes, α is 5.91, and with a mean phonon of 50 meV the length √(ħ/2mω) is 4.3 Å. The polaron is bound by 333 meV, and its mass is 38. With the band's anisotropy, the coupling adds to the polaron's mass, to first order, as α = 8.43 would in a round band. By direction and band, the masses run from about 1.1 to 23 or more, so one mass stands for them only roughly. The polaron's binding and mass count as no value, since so strongly coupled a carrier may well trap itself and hop, which a large polaron's model doesn't describe. Many carriers would lie further from the edge than the band was followed, so the conductivity mass and the polaron's mass are rough. At 0.59 Å⁻¹ from this edge the band is still within 0.03 eV of it, so these carriers' values are rough.", "Each band within 0.12 eV of an edge is calculated out to 0.4 Å⁻¹ from it, and interpolated smoothly between the calculated directions. The conductivity mass is from the carriers' mean squared speed in those bands, by Boltzmann's weights. Their kT is set to two fifths of the phonons' energy, so that a parabolic band's current would be carried at that energy.", "For the coupling and the range of masses, a band is taken as a parabola in each direction, which understates α and the polaron's mass where it flattens further out. Where it doesn't reach the phonons' energy, the parabola is fitted where it comes nearest to that, and is rough. In the coupling, a split-off band counts by its Boltzmann factor at 300 K, or is left out if it's over 0.04 eV away and flat in some direction. A polaron's mass is the conductivity mass times the factor that Feynman's whole solution gives for the ellipsoid that best fits its band.", "The remaining notes are on the crystal's structure and ground state.", "Learned potentials relaxed some other structures of this formula and put them higher, and DFT didn't calculate them, so one may still be lower."]}, "run_times": {"this_property": ["r²SCAN DFPT Γ-point phonons, permittivity and Born charges with their ground state (24 atoms, 36 k-points, further k-points of its own for the field's response): 66 s on 16 vCPUs (AMD EPYC).", "r²SCAN single point with band energies, 3 runs (24 atoms, 36 k-points): from 11 s (bands at 26 k-points) to 17 s (bands at 105 k-points) on 16 vCPUs (AMD EPYC), summing to 44 s.", "r²SCAN single point with band energies, 3 runs (24 atoms, 36 k-points): from 17 s (bands at 15 k-points) to 18 s (bands at 14 k-points) on 4 vCPUs (AMD EPYC), summing to 52 s.", "Together these used 33 vCPU-minutes."]}}